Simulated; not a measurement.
{"formula": "La6Pt2In", "space_group": "C2/m", "property": "orbital make-up of the electronic states", "method": {"name": "r²SCAN, with Löwdin's projections of the states", "program": "our DFT code", "known_error": "In our tests on 61 crystals, our DFT code and VASP agreed within 0.05 eV on a centre and 1 point on a share nine times in ten, but another choice of orbitals often changes a share by 10 to 60% of itself, and typically moves a centre by 0.1 eV, or by 0.3 for an early metal's d and 0.7 for a metal's p."}, "notes": ["Our DFT code projects the states on free atoms' orbitals, made orthogonal by Löwdin's method, and our own script averages over energy, so counts and shares are approximate.", "A shell's centre is the mean energy of the middle 80% of its filled states, over all its element's atoms, and its marks are the means around their 10% and 90% points. Its count includes its share of the bonds, so a formally empty shell has one too.", "Energies are from the Fermi level, and states are counted down to −12 eV, or −17 for La 5d, In 5s and In 5p. A shell may have gaps between its marks, so its centre is a mean and needn't be a level. Weight in a distant band can pull a mark far out, and the centre too.", "Densities of states are of both spins, and are converged to about 5%, except beside narrow peaks and in dips. Those at the Fermi level are averaged over about 0.1 eV, so beside a steep edge they take in its tail.", "The rest of the states lies in shells that aren't named, such as most elements' outer s, or in no orbital, as between the atoms. Most metals' empty p shells aren't projected on, so their neighbours' counts and shares take in part of that weight.", "The d shell of La is wide enough to take in part of the neighbours' states, so its weight in the filled states and at the Fermi level can be too high.", "The f shell of La is empty in the free atom, so its count is mixed in from other states, and its weight in the filled states and at the Fermi level depends much on the projection.", "These states are calculated without spin–orbit coupling, which would split In 5p and Pt 5d."], "structure": {"cell": {"a": 10.875, "b": 5.237, "c": 9.469, "beta": 94.59}, "sites": [["La", "4i", 0.069, 0, 0.3565], ["La", "4i", 0.3078, 0, 0.8984], ["La", "4i", 0.3894, 0, 0.3358], ["Pt", "4i", 0.2604, 0, 0.6101], ["In", "2a", 0, 0, 0]], "relaxed_in": "r²SCAN", "starting_structure": "a calculated one from the Alexandria database"}, "values": {"filled_shells": {"La 5d": {"electrons_per_atom": 2.3, "centre_eV": -1.62, "lower_mark_eV": -4.3, "upper_mark_eV": -0.2}, "La 4f": {"electrons_per_atom": 0.2, "centre_eV": -1.47, "lower_mark_eV": -3.9, "upper_mark_eV": -0.1}, "Pt 5d": {"electrons_per_atom": 8.8, "centre_eV": -3.54, "lower_mark_eV": -4.2, "upper_mark_eV": -2.8}, "In 5s": {"electrons_per_atom": 1.2, "centre_eV": -5.25, "lower_mark_eV": -5.6, "upper_mark_eV": -4.2}, "In 5p": {"electrons_per_atom": 2.2, "centre_eV": -1.22, "lower_mark_eV": -2.0, "upper_mark_eV": -0.4}}, "states_at_the_fermi_level_per_eV_per_atom": 0.84, "mean_states_per_eV_per_atom_in_ranges_from_the_fermi_level": {"−1.5 to 0 eV": 0.91, "−0.3 to 0 eV": 0.99, "0 to 0.3 eV": 0.75, "0 to 1.5 eV": 1.16}, "shares_at_the_fermi_level_percent": {"La 5d": 68, "La 4f": 9, "In 5p": 6, "Pt 5d": 3, "the rest": 13}, "states_at_the_fermi_level_per_eV_per_atom_of_its_element": {"La 5d": 0.86, "La 4f": 0.11, "Pt 5d": 0.13, "In 5s": 0.017, "In 5p": 0.48}}, "ground_state": {"method": "r²SCAN", "program": "our DFT code", "energy_above_hull_meV_per_atom": 82, "magnetic_order": "none"}, "notes_on_the_results": {"notes": ["Within 1.5 eV of the Fermi level the density of states, per eV and atom and averaged over about 0.1 eV, is highest (1.89) at +1.45 eV. Within 1.5 eV of the Fermi level it is lowest (0.64) at the lower end of that range."]}, "run_times": {"this_property": ["Our DFT code, r²SCAN single point with density of states (9 atoms, 256 k-points, 1,372-point k-mesh for the density of states): 41 s on 16 vCPUs (AMD EPYC)."]}}